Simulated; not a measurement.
{"step": "Cu(CH3N(CH3)CH2C(CH3)O)* → Cu* + CH3N(CH3)CH2C(CH3)O*", "face": "Cu(111)", "about": "Part of a network of reactions for the thermal atomic layer deposition of Cu on itself. The slab was cut from the crystal at rev-vdW-DF2's lattice (a = 3.608 Å), and is 6.2 Å thick, with its lowest 50% of atoms held. In rev-vdW-DF2's tests of this slab with Cl, CO and an adatom, a finer k-mesh than the energies' moved an energy of adsorption by up to 0.02 eV (1.4%), a wider cell (where the site was the same) by 0.03 eV (2.2%), and more held layers by 0.04 eV (3.0%), where the percentages are of those energies' mean size.", "method": "Plane-wave PAW DFT in our DFT code. rev-vdW-DF2 made the structures and vibrations, from starts that learned potentials proposed, and r²SCAN+rVV10, optB88-vdW and RPBE are single points on those structures. optB88-vdW is close kin to rev-vdW-DF2, so their agreement shows little, and RPBE has no dispersion, so it binds large fragments too weakly. A star marks what is adsorbed. Each fragment is alone in its cell on a clean face, where a film that grows is crowded and rough. Energies are electronic, with no zero-point energy unless they say so. The slab is Cu64, with its lowest 32 atoms held, in a cell of 0.90 nm² by 25 Å, with a dipole correction. Its k-mesh is 2×2 shifted for structures and 4×4 shifted for energies, which are extrapolated from a Gaussian smearing of 0.2 eV. Each energy had a search for lower electronic states. rev-vdW-DF2's also tested for a magnet, and the other methods have spin only where it found one. Wavenumbers are with the slab held still, so by the reduced mass the stretch of a bond to one of its atoms is too low, by up to about half where that atom is much the lighter. Reactants and products are each at their lowest found, and apart, from runs that aren't among those timed here. Atoms count as bonded within 1.22 times the sum of their covalent radii plus 0.1 Å, and hollows of different stacking aren't told apart.", "search": "The learned potential PET-MAD began 32 scans, and refined the lowest. Another learned potential climbed from 32 copies of the lowest tops. DFT tried 2 of the lowest paths, and a lower one may exist. Moves between sites and conformers are taken to be faster than the step. One calculator jumped between all these structures, which is the likely cause of any warning on its trajectory's energy.", "known_errors": ["Against 15 barriers of small molecules on Ru, Rh, Ir and NiAl, derived from measurements (three are those of functionals that match molecular beams, one of them RPBE), the mean absolute error was 0.41 eV (46% of the mean size) in rev-vdW-DF2, 0.50 (55%) in r²SCAN+rVV10, 0.35 (39%) in optB88-vdW and 0.16 (18%) in RPBE. On average rev-vdW-DF2 put the 7 from the gas 0.56 eV (77%) too low, the 5 splittings on the surface 0.29 eV (31%) too low and the 3 recombinations 0.28 eV (22%) too high. In rev-vdW-DF2, 29 differences between them of over 0.2 eV (0.87 on average) were 58% off, and 86% had the right sign. So rev-vdW-DF2 missed our pass mark (0.2 eV and 25%, with differences under 50% off and 85% right in sign). RPBE met it. Trends between faces are barely tested. No measured case had a halogen, a precursor or a large ligand, or was on Mo or a silicide.", "In all 26 whole reactions that were checked against tabulated enthalpies (of metal halides, carbonyls and RuO₄), all four methods put the way from the gaseous precursor to the film too far uphill, by a mean 1.6 to 1.9 eV a molecule (47% to 57% of the mean size). Their spread doesn't show this error, and how it's shared among the steps is unknown.", "A random 162 steps were searched again on PET-MAD alone, about three times as hard and from another seed. In rev-vdW-DF2 its top was over 0.1 eV lower (about 14% of a typical barrier) in 24, and that much higher in 11. Only 10 of the lower ones were converged saddles that lead to the products, and those were at most 0.5 eV lower.", "As a test of the program alone, VASP made r²SCAN+rVV10 single points on the same structures for 1099 steps of smaller fragments without spin. Its barriers differed from our DFT code's by a mean 0.004 eV (0.6% of their mean size), and by at most 0.03."], "outcome": "The top is a saddle that was converged on DFT's forces, with a negative curvature along its mode. DFT relaxations from its two sides gave the structures before and after it. Those could stop at 0.05 eV/Å, so either may be a shelf and no true minimum. It's the highest point of a path of several stages, not all of which DFT followed.", "top_above_the_reactants_eV": {"r²SCAN+rVV10": 0.78, "optB88-vdW": 0.7, "RPBE": 1.04}, "reaction_energy_eV": {"rev-vdW-DF2": 0.63, "r²SCAN+rVV10": 0.65, "optB88-vdW": 0.61, "RPBE": 0.95, "range": "0.34 eV, 48% of their mean size (0.04 eV without RPBE)", "signs": "agree"}, "rates": {"about": "By transition-state theory, at kT/h over the highest in free energy of the top and the two sides, with no tunnelling, diffusion or count of equivalent paths. Where two fragments meet, a constant is per site, and is to be multiplied by both coverages. The adsorbate's atoms vibrate harmonically on a rigid slab, with imaginary modes and those under 50 cm⁻¹ raised to that, which understates the entropy of what is loosely bound.", "°C": [200, 300, 400], "forward": {"rev-vdW-DF2_zero_point_change_to_the_top_eV": -0.03, "rev-vdW-DF2_prefactor_over_the_top_at_300_°C_per_s": "9.1e+12", "log10_rate_constant_per_s": {"rev-vdW-DF2": [5.4, 6.7, 7.7], "r²SCAN+rVV10": [5.0, 6.4, 7.4], "optB88-vdW": [5.8, 7.1, 8.0], "RPBE": [2.1, 4.1, 5.4], "range": [3.7, 3.0, 2.6], "range_without_RPBE": [0.8, 0.7, 0.6]}}, "backward": {"rev-vdW-DF2_zero_point_change_to_the_top_eV": -0.01, "rev-vdW-DF2_prefactor_over_the_top_at_300_°C_per_s": "9.2e+12", "log10_rate_constant_per_s": {"rev-vdW-DF2": [12.0, 12.2, 12.3], "r²SCAN+rVV10": [11.7, 12.0, 12.1], "optB88-vdW": [12.2, 12.3, 12.5], "RPBE": [12.1, 12.3, 12.4], "range": [0.5, 0.3, 0.4], "range_without_RPBE": [0.5, 0.3, 0.4]}}}, "in_rev-vdW-DF2": {"apart": {"Cu(CH3N(CH3)CH2C(CH3)O)*": "Cu to 3 Cu", "Cu*": "Cu to 3 Cu", "CH3N(CH3)CH2C(CH3)O*": "no bond to the slab"}, "along_the_path": {"before": {"eV_against_the_top_on_the_structures_mesh": -0.4, "parting_Cu1–O7_Å": 1.95, "bonded": "Cu to 3 Cu"}, "top": {"eV_against_the_top_on_the_structures_mesh": 0.0, "parting_Cu1–O7_Å": 2.98, "bonded": "Cu to 3 Cu"}, "after": {"eV_against_the_top_on_the_structures_mesh": -0.01, "parting_Cu1–O7_Å": 3.31, "bonded": "Cu to 3 Cu"}}, "at_the_top": {"bonds_to_the_slab_Å": {"Cu1–Cu(s)": [2.35, 2.37, 2.44]}, "own_bonds_Å": {"C2–C6": 1.51, "C6–O7": 1.23, "C6–C8": 1.51, "C8–N11": 1.47, "N11–C12": 1.47, "N11–C16": 1.48}, "bader_charge_e": -0.03, "bader_charges_e": {"Cu1": 0.02, "C2": -0.02, "C6": 0.96, "O7": -1.14, "C8": 0.28, "N11": -0.93, "C12": 0.3, "C16": 0.29}, "work_function_eV": {"clean": 5.02, "with_it": 3.44}, "d_band_centre_of_the_bonded_atoms_when_clean_eV": -2.44, "largest_move_of_a_slab_atom_Å": 0.22, "wavenumbers_cm-1": "36i 19 46 52 58 70 75 95 99 148 178 180 205 265 322 344 348 403 451 457 591 804 816 855 949 998 1015 1024 1078 1127 1139 1171 1234 1258 1329 1340 1369 1377 1401 1407 1413 1420 1426 1435 1444 1668 2798 2850 2861 2889 2934 2949 2982 2988 3003 3029 3040", "structure_Å": "Cu1 0.00 0.00 1.83; C2 0.48 5.00 3.61; H3 0.06 6.01 3.47; H4 1.46 4.93 3.11; H5 0.63 4.83 4.69; C6 -0.43 3.92 3.07; O7 0.02 2.87 2.64; C8 -1.91 4.23 3.16; H9 -2.06 5.19 2.62; H10 -2.12 4.45 4.24; N11 -2.87 3.26 2.64; C12 -2.75 1.94 3.29; H13 -1.78 1.49 3.06; H14 -2.86 2.04 4.39; H15 -3.55 1.29 2.91; C16 -4.22 3.79 2.92; H17 -4.97 3.11 2.50; H18 -4.38 3.88 4.01; H19 -4.34 4.78 2.46; Cu(s) -0.14 -1.44 -0.02; Cu(s) -1.41 0.81 0.01; Cu(s) 1.19 0.84 -0.04"}}, "run_times": ["a search for a fragment's poses with the learned potential PET-MAD (83 atoms): 886 s on 16 vCPUs (Intel Xeon).", "a search for a step's saddles with the learned potential PET-MAD (83 atoms): 1,747 s on 16 vCPUs (AMD EPYC).", "rev-vdW-DF2 search for a saddle and its ends in our DFT code, with the learned potential PET-MAD choosing the steps (83 atoms): 848 s on 16 vCPUs (AMD EPYC).", "rev-vdW-DF2 relaxation of a slab in our DFT code (64 atoms): 33 s on 16 vCPUs (AMD EPYC).", "rev-vdW-DF2 single point on a slab in our DFT code, with a search for lower electronic states, 3 runs (64 to 83 atoms): 22 to 634 s each on 16 vCPUs (AMD EPYC, Intel Xeon).", "r²SCAN+rVV10 single point on a slab in our DFT code, with a search for lower electronic states, 2 runs (64 to 83 atoms): 210 to 212 s each on 16 vCPUs (AMD EPYC).", "optB88-vdW single point on a slab in our DFT code, with a search for lower electronic states, 2 runs (64 to 83 atoms): 73 to 124 s each on 16 vCPUs (Intel Xeon).", "RPBE single point on a slab in our DFT code, with a search for lower electronic states, 2 runs (64 to 83 atoms): 50 to 69 s each on 16 vCPUs (AMD EPYC).", "searches for saddles and their ends with a learned potential, and not DFT (83 atoms): 7 s on one shared H100.", "rev-vdW-DF2 force constants of an adsorbate by finite differences in our DFT code, 4 runs (83 atoms): 426 to 1,119 s each on 16 vCPUs (AMD EPYC, Intel Xeon)."]}